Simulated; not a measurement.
{"property": "hyperfine couplings of a paramagnetic defect, as ESR and ENDOR would see them", "host": "β-Ga₂O₃", "formula": "Ga2O3", "defect": "Li on a site of Ga next to N on a site of O", "symbol": "Li_Ga–N_O", "charge": 2, "spin_S": "1/2", "lies_on": "site 1 of Ga's 2 kinds (4 O at a mean 1.84 Å in the crystal) and site 3 of O's 3 kinds (3 Ga at a mean 1.87 Å in the crystal)", "method": "Every coupling is calculated by DFT, and not measured, in the plane-wave PAW program VASP 6.6.1 (a patched build), with the tensors as in Szász, Hornos, Marsman and Gali (Phys. Rev. B 88, 075202). Each is under its method's name: the screened hybrid HSE06; DD-PBE0, an unscreened hybrid with a share of 1/ε∞ = 0.265 of exact exchange (with ε∞ from r²SCAN in our DFT code); the meta-GGA r²SCAN; or the GGA PBEsol. With less exact exchange a trapped carrier tends to spread further. The cell has 170 sites, on r²SCAN's lattice from our DFT code, with the Γ point alone, a cutoff of 435 eV and the PAW files Ga_d_GW, Li_sv_GW, N and O. The starting structure and the spin came from an earlier search over sites, shapes and spins, in r²SCAN and HSE06 in our DFT code. HSE06 relaxed it at that spin, aiming at forces under 0.05 eV/Å. Each method was then made self-consistent at that one structure and spin, from HSE06's orbitals. The contact term includes VASP's perturbative term for the core's polarisation at N and O, which VASP finds with a GGA's potential in every method. It leaves out the frozen core's polarisation at Ga. The calculation is scalar-relativistic, with no spin–orbit coupling, and so has no g shift and no orbital term. It has no vibrations either. Nuclear spins, moments and abundances are from EasySpin's table, after Stone (IAEA INDC(NDS)-0658 and 0650).", "lab_check": "For nuclei other than transition-metal guests' own, the method passed its check against 73 measured couplings of 45 centres: HSE06's median error in a coupling's size was 7%, with 65 within 30%. DD-PBE0's was 7%, r²SCAN's 10% and PBEsol's 19%. HSE06's median error in 16 measured quadrupole couplings' sizes was 8%, and 58 of 71 centres had the point group of their source's model. Signs weren't checked, and many of the measured values were read from abstracts or from others' tables. Another 8 measured centres have no finished calculation.", "known_error": "In tests in HSE06 on a few centres, the largest coupling of the atom with the most spin changed by up to 7% in a cell twice as large (5 centres, in SiC, AlN, Si₃N₄ and HfO₂), by up to 3% with a higher cutoff and finer grids (9 centres), and by under 1% when relaxed further (10). In the first two of those tests, weaker couplings changed by up to 11% and 6%. All of those were at the Γ point. For five more centres in smaller cells of InGaZnO₄, In₂O₃ and ZnO, three of them at a mean-value point, the higher cutoff and finer grids changed none by over 4%. In narrower gaps the spin reaches further, and the errors are larger: for Se⁺ in Si, in PBEsol, 512 sites on a mesh changed the nearest Si's coupling by about 20%, and a weaker one by over a factor of two. Each PAW file was tested on a few small radicals or free ions, against all-electron X2C in PySCF in the same functional, with the coupling's operator by our own code. Each isotope below has VASP's error in a for the worst test with s-like spin, and for the worst with pure p or d spin, whose a comes from polarisation alone, where there was such a test. Those errors are percentages of the all-electron HSE06 value, and a positive one lies on the side away from zero. With p or d spin, much of r²SCAN's and PBEsol's difference from HSE06 in a is this error in the core's treatment, so b and the atoms' spins compare the functionals more fairly. The field gradients weren't tested in that way. Quadrupole couplings of B, Zn, Ga, Ge and In may be somewhat off. Searching 61 defects again, with three times the random moves, found a lower state at 7 of their 183 stable charges (4%).", "definitions": "Couplings are for H = S·A·I, with the state's whole spin S, and include the sign of the isotope's magnetic moment. The isotropic part a is the contact term. The axial part b is half of the dipolar principal value of largest size, so an axial tensor has a + 2b along its axis and a − b across it. At g = 2, 28.0 MHz splits a line by 1 mT. Vzz is the electric field gradient's principal value of largest size, and η is |Vxx − Vyy|/|Vzz|. In the methods other than HSE06, b and Vzz are from the principal values whose axes lie nearest to HSE06's. An atom's spin is the net spin, in electrons, of all the space that is nearer to it than to any other atom, so a vacancy's is shared among its neighbours. The parts by angular momentum are those within its PAW sphere, which misses much of a diffuse orbital and can take in some of a neighbour's. Places are in Å from the defect's middle. They and the axes are in the Cartesian frame of the primitive cell below. A small v is a vacancy.", "notes": ["The quadrupole coupling of Li may be somewhat too large. "], "structure_in_HSE06": {"in_words": "One Li lies between the sites, with 4 O at 1.73 to 2.12 Å, 1 N at 2.15 Å and 1 Ga at 2.42 Å. One N lies between the sites, with 2 O at 1.33 to 1.34 Å, 1 Ga at 2.06 Å and 1 Li at 2.15 Å. A 3-fold site of O is empty, 2.15 Å from the Li and 1.59 Å from the N. A 4-fold site of Ga is empty, 1.40 Å from the Li and 1.06 Å from the N. The two empty sites are 1.84 Å apart. Those two atoms are 2.15 Å apart. Of the host's other atoms, these have drawn apart: Ga–O from 1.94 to 2.82 Å.", "atoms_as_element_x_y_z_spin": ["Li -0.69 0.88 0.64 0.02", "N 0.86 -0.42 -0.08 0.56", "O 1.57 0.16 -1.04 0.17", "O 0.97 0.15 1.13 0.18", "O -0.67 2.12 -0.56 0.00", "Ga 0.66 -2.47 -0.09 0.01", "O -2.64 0.48 0.41 0.00", "O -1.33 1.98 2.33 0.00", "Ga -2.75 -0.97 -0.82 0.00", "Ga -2.46 0.49 2.26 0.00", "O -1.33 -0.97 2.38 0.00", "Ga -2.50 2.12 -0.80 0.00", "O -0.02 -1.02 -3.00 0.00", "O 3.43 -1.05 0.42 0.01", "O -2.71 -2.44 0.38 0.00"]}, "spin_on_all_atoms_by_element": {"HSE06": {"Ga": 0.02, "Li": 0.02, "N": 0.56, "O": 0.4}, "DD-PBE0": {"Ga": 0.02, "Li": 0.02, "N": 0.57, "O": 0.39}, "r²SCAN": {"Ga": 0.02, "Li": 0.02, "N": 0.55, "O": 0.41}, "PBEsol": {"Ga": 0.04, "Li": 0.02, "N": 0.5, "O": 0.44}}, "isotopes": {"¹⁴N": {"I": "1", "γ/2π_MHz/T": 3.078, "Q_barn": 0.02044, "natural_abundance_percent": 99.632, "tests_on_radicals": {"with s-like spin": {"all_electron_a_in_HSE06_MHz": 127, "VASP's_error_percent": {"HSE06": 2, "r²SCAN": 13, "PBEsol": 5}}, "with pure p spin": {"all_electron_a_in_HSE06_MHz": 26.2, "VASP's_error_percent": {"HSE06": 6, "r²SCAN": 67, "PBEsol": 22}}, "VASP's_error_in_b_in_HSE06_percent": 3}}, "⁷Li": {"I": "3/2", "γ/2π_MHz/T": 16.548, "Q_barn": -0.04, "natural_abundance_percent": 92.41, "tests_on_radicals": {"with s-like spin": {"all_electron_a_in_HSE06_MHz": 385, "VASP's_error_percent": {"HSE06": -5, "r²SCAN": -7, "PBEsol": -4}}}}, "¹⁷O": {"I": "5/2", "γ/2π_MHz/T": -5.774, "Q_barn": -0.0256, "natural_abundance_percent": 0.038, "tests_on_radicals": {"with s-like spin": {"all_electron_a_in_HSE06_MHz": -275, "VASP's_error_percent": {"HSE06": 3, "r²SCAN": 15, "PBEsol": 6}}, "with pure p spin": {"all_electron_a_in_HSE06_MHz": -58.8, "VASP's_error_percent": {"HSE06": 5, "r²SCAN": 69, "PBEsol": 19}}, "VASP's_error_in_b_in_HSE06_percent": 2}}, "⁶⁹Ga": {"I": "3/2", "γ/2π_MHz/T": 10.248, "Q_barn": 0.171, "natural_abundance_percent": 60.108, "tests_on_radicals": {"with s-like spin": {"all_electron_a_in_HSE06_MHz": 1783, "VASP's_error_percent": {"HSE06": -1, "r²SCAN": -3, "PBEsol": 0}}, "with pure p spin": {"all_electron_a_in_HSE06_MHz": -310, "VASP's_error_percent": {"HSE06": 22, "r²SCAN": 31, "PBEsol": 5}}, "VASP's_error_in_b_in_HSE06_percent": -2}}}, "about_the_shells": "No symmetry was imposed on the runs. The approximate point group has those of the crystal's operations that keep the nearby atoms within 0.07 Å (0.2 Å in a flexible network, if its bonds match), and the main spins and their couplings within 15%, in HSE06 or on a mesh if one was run. Spins and tensors are averaged over it, since the supercell and its k-point often have less symmetry than the defect. Where they split like nuclei by more than that, the group found is too low. A shell is the nuclei of one element that lie about as far from the defect's middle and whose principal values match within about 5% of the largest, by symmetry or by chance. Its values are their mean, and its place, neighbours and axis are those of one of them. Only the defect's own atoms, those with the most spin and the most strongly coupled are given, and none that lies nearly as close to the defect's image in the next cell. The values are for one frozen structure, whose spin can be gathered on fewer atoms than ESR finds. A real centre that hops or tunnels between like distortions shows their average, and one on another of the host's sites may differ.", "approximate_point_group": "C1", "shells": [{"nucleus": "¹⁴N", "count": 1, "role": "the defect's own and the one with the most spin in HSE06", "place_Å": "0.86 -0.42 -0.08", "neighbours": "2 O at 1.33 to 1.34 Å, 1 Ga at 2.06 Å and 1 Li at 2.15 Å", "spin_on_each_atom": {"HSE06": 0.564, "DD-PBE0": 0.568, "r²SCAN": 0.548, "PBEsol": 0.498}, "spin_in_its_sphere_in_HSE06": {"s": 0.022, "p": 0.414}, "isotropic_a_MHz": {"HSE06": 44.3, "DD-PBE0": 45.0, "r²SCAN": 56.3, "PBEsol": 26.8}, "core's_part_of_a_in_HSE06_MHz": -34.2, "axial_b_MHz": {"HSE06": 34.6, "DD-PBE0": 34.9, "r²SCAN": 34.4, "PBEsol": 29.9}, "principal_values_in_HSE06_MHz": [114, 9.79, 9.5], "axis_of_b_in_HSE06": "0.81 -0.54 0.24", "quadrupole_coupling_eQVzz/h_MHz": {"HSE06": 4.41, "DD-PBE0": 4.41, "r²SCAN": 4.49, "PBEsol": 4.38}, "η_in_HSE06": 0.62}, {"nucleus": "⁷Li", "count": 1, "role": "the defect's own", "place_Å": "-0.69 0.88 0.64", "from_the_nearest_atom_with_the_most_spin_Å": 2.15, "neighbours": "4 O at 1.73 to 2.12 Å, 1 N at 2.15 Å and 1 Ga at 2.42 Å", "spin_on_each_atom": {"HSE06": 0.017, "DD-PBE0": 0.017, "r²SCAN": 0.018, "PBEsol": 0.022}, "spin_in_its_sphere_in_HSE06": {"s": -0.001, "p": 0.001}, "isotropic_a_MHz": {"HSE06": -6.24, "DD-PBE0": -6.4, "PBEsol": -3.75}, "axial_b_MHz": {"HSE06": 2.29, "DD-PBE0": 2.3, "r²SCAN": 2.24, "PBEsol": 2.12}, "principal_values_in_HSE06_MHz": [-9.85, -7.21, -1.66], "axis_of_b_in_HSE06": "0.76 -0.58 -0.29", "quadrupole_coupling_eQVzz/h_MHz": {"HSE06": 0.25, "DD-PBE0": 0.25, "r²SCAN": 0.23, "PBEsol": 0.24}, "η_in_HSE06": 0.65}, {"nucleus": "¹⁷O", "count": 1, "place_Å": "1.57 0.16 -1.04", "from_the_nearest_atom_with_the_most_spin_Å": 1.33, "neighbours": "1 N at 1.33 Å and 2 Ga at 2.17 to 2.22 Å", "spin_on_each_atom": {"HSE06": 0.173, "DD-PBE0": 0.172, "r²SCAN": 0.177, "PBEsol": 0.184}, "spin_in_its_sphere_in_HSE06": {"s": 0.004, "p": 0.133}, "isotropic_a_MHz": {"HSE06": -28.4, "DD-PBE0": -28.7, "r²SCAN": -36.8, "PBEsol": -19.1}, "core's_part_of_a_in_HSE06_MHz": 24.6, "axial_b_MHz": {"HSE06": -32.0, "DD-PBE0": -31.9, "r²SCAN": -31.9, "PBEsol": -31.3}, "principal_values_in_HSE06_MHz": [-92.3, 5.01, 2.15], "axis_of_b_in_HSE06": "0.80 -0.57 0.19", "quadrupole_coupling_eQVzz/h_MHz": {"HSE06": -13.0, "DD-PBE0": -13.0, "r²SCAN": -12.8, "PBEsol": -12.0}, "η_in_HSE06": 0.22}, {"nucleus": "¹⁷O", "count": 1, "place_Å": "0.97 0.15 1.13", "from_the_nearest_atom_with_the_most_spin_Å": 1.34, "neighbours": "1 N at 1.34 Å, 1 Li at 1.88 Å and 1 Ga at 2.15 Å", "spin_on_each_atom": {"HSE06": 0.184, "DD-PBE0": 0.183, "r²SCAN": 0.188, "PBEsol": 0.194}, "spin_in_its_sphere_in_HSE06": {"s": 0.003, "p": 0.145}, "isotropic_a_MHz": {"HSE06": -19.9, "DD-PBE0": -20.4, "r²SCAN": -28.1, "PBEsol": -8.29}, "core's_part_of_a_in_HSE06_MHz": 26.9, "axial_b_MHz": {"HSE06": -34.5, "DD-PBE0": -34.5, "r²SCAN": -34.4, "PBEsol": -33.5}, "principal_values_in_HSE06_MHz": [-88.9, 16.0, 13.3], "axis_of_b_in_HSE06": "0.86 -0.45 0.25", "quadrupole_coupling_eQVzz/h_MHz": {"HSE06": -13.2, "DD-PBE0": -13.2, "r²SCAN": -13.1, "PBEsol": -12.3}, "η_in_HSE06": 0.27}, {"nucleus": "⁶⁹Ga", "count": 1, "place_Å": "3.68 0.50 -0.69", "from_the_nearest_atom_with_the_most_spin_Å": 3.03, "neighbours": "6 O at 1.91 to 2.17 Å", "spin_on_each_atom": {"HSE06": 0.008, "DD-PBE0": 0.008, "r²SCAN": 0.009, "PBEsol": 0.011}, "spin_in_its_sphere_in_HSE06": {"s": 0.002, "p": 0.004, "d": 0.003}, "isotropic_a_MHz": {"HSE06": 34.9, "DD-PBE0": 33.6, "r²SCAN": 48.4, "PBEsol": 72.2}, "axial_b_MHz": {"HSE06": 4.19, "DD-PBE0": 4.17, "r²SCAN": 4.5, "PBEsol": 5.0}, "principal_values_in_HSE06_MHz": [43.3, 31.0, 30.5], "axis_of_b_in_HSE06": "0.96 0.18 0.22", "quadrupole_coupling_eQVzz/h_MHz": {"HSE06": -15.8, "DD-PBE0": -15.9, "r²SCAN": -15.1, "PBEsol": -14.9}, "η_in_HSE06": 0.64}, {"nucleus": "⁶⁹Ga", "count": 1, "place_Å": "0.66 -2.47 -0.09", "from_the_nearest_atom_with_the_most_spin_Å": 2.06, "neighbours": "3 O at 1.80 to 1.86 Å and 1 N at 2.06 Å", "spin_on_each_atom": {"HSE06": 0.006, "DD-PBE0": 0.006, "r²SCAN": 0.005, "PBEsol": 0.011}, "spin_in_its_sphere_in_HSE06": {"p": 0.001, "d": 0.007}, "isotropic_a_MHz": {"HSE06": -1.03, "DD-PBE0": -2.51, "r²SCAN": -4.52, "PBEsol": 26.0}, "axial_b_MHz": {"HSE06": 7.55, "DD-PBE0": 7.54, "r²SCAN": 7.63, "PBEsol": 8.15}, "principal_values_in_HSE06_MHz": [14.1, -12.0, -5.19], "axis_of_b_in_HSE06": "0.50 0.86 0.12", "quadrupole_coupling_eQVzz/h_MHz": {"HSE06": 63.8, "DD-PBE0": 64.0, "r²SCAN": 61.9, "PBEsol": 61.7}, "η_in_HSE06": 0.5}, {"nucleus": "¹⁷O", "count": 1, "place_Å": "3.78 -0.96 -2.16", "from_the_nearest_atom_with_the_most_spin_Å": 3.63, "neighbours": "4 Ga at 1.88 to 2.10 Å", "spin_on_each_atom": {"HSE06": 0.007, "DD-PBE0": 0.007, "r²SCAN": 0.008, "PBEsol": 0.009}, "spin_in_its_sphere_in_HSE06": {"s": 0.001, "p": 0.005}, "isotropic_a_MHz": {"HSE06": -6.75, "DD-PBE0": -6.65, "r²SCAN": -8.12, "PBEsol": -9.8}, "core's_part_of_a_in_HSE06_MHz": 0.76, "axial_b_MHz": {"HSE06": -1.22, "DD-PBE0": -1.2, "r²SCAN": -1.34, "PBEsol": -1.47}, "principal_values_in_HSE06_MHz": [-9.18, -5.61, -5.44], "axis_of_b_in_HSE06": "0.63 -0.59 -0.51", "quadrupole_coupling_eQVzz/h_MHz": {"HSE06": -2.48, "DD-PBE0": -2.48, "r²SCAN": -2.41, "PBEsol": -2.45}, "η_in_HSE06": 0.25}, {"nucleus": "⁶⁹Ga", "count": 1, "place_Å": "5.15 -0.99 -3.45", "from_the_nearest_atom_with_the_most_spin_Å": 5.49, "neighbours": "4 O at 1.83 to 1.88 Å", "spin_on_each_atom": {"HSE06": 0.001, "DD-PBE0": 0.001, "r²SCAN": 0.001, "PBEsol": 0.002}, "spin_in_its_sphere_in_HSE06": {"p": 0.001}, "isotropic_a_MHz": {"HSE06": 5.77, "DD-PBE0": 5.49, "r²SCAN": 8.51, "PBEsol": 12.8}, "axial_b_MHz": {"HSE06": 0.5, "DD-PBE0": 0.49, "r²SCAN": 0.58, "PBEsol": 0.71}, "principal_values_in_HSE06_MHz": [6.78, 5.29, 5.25], "axis_of_b_in_HSE06": "0.77 0.10 -0.62", "quadrupole_coupling_eQVzz/h_MHz": {"HSE06": 14.6, "DD-PBE0": 14.6, "r²SCAN": 14.3, "PBEsol": 14.4}, "η_in_HSE06": 0.36}], "agreement_between_methods": {"about": "Each is against HSE06. The overlap is 1 − Σ|s − s′|/Σ(|s| + |s′|) over all atoms, and is 1 where their spins are the same. The counts and the mean are over the shells above that have a principal value of 5 MHz or more in HSE06, and the mean is of the changes' sizes, in the principal value whose axis lies nearest to that of HSE06's largest. DD-PBE0 has nearly HSE06's share of exact exchange in this host, so their agreement is little test.", "DD-PBE0": {"overlap_of_the_atoms'_spins": 1.0, "shells_with_the_same_sign_of_a": "8 of 8", "same_strongest_shell": true, "mean_change_in_the_largest_principal_value_percent": 3}, "r²SCAN": {"overlap_of_the_atoms'_spins": 0.98, "shells_with_the_same_sign_of_a": "7 of 7", "same_strongest_shell": true, "mean_change_in_the_largest_principal_value_percent": 21}, "PBEsol": {"overlap_of_the_atoms'_spins": 0.93, "shells_with_the_same_sign_of_a": "7 of 8", "same_strongest_shell": true, "mean_change_in_the_largest_principal_value_percent": 64}}, "host_crystal": {"space_group": "C2/m", "primitive_cell_Å": ["0.0000 3.0398 0.0000", "-1.3888 0.0000 5.6410", "6.1283 -1.5199 0.0022"], "supercell_matrix": [[-2, -2, -1], [-4, 1, 0], [1, -1, -2]], "nearest_image_Å": 12.6}, "run_times": ["a rough start in PBEsol or PBEsol+U, an HSE06 relaxation, and the couplings in HSE06 and then in the three other methods, in VASP (170 atoms): 10,335 s on 32 vCPUs (AMD EPYC)."]}